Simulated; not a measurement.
{"formula": "ZnTe", "space_group": "F-43m", "property": "a dopant's or impurity's charge states, levels and formation energy", "of": {"defect": "P on Te's site"}, "series": ["Guests on Te's site in ZnTe (F-43m)", "P on Te's site in different crystals"], "results": {"r²SCAN+rVV10": {"method": {"name": "r²SCAN+rVV10 supercell at one k-point, searched from several starting structures in PBEsol, corrected for its size, and set against HSE06's band edges, with the energies of the states that are stable or nearly so from a larger supercell of 128 atoms", "program": "VASP 6.6.1 for the supercells and the alignment of the band edges, and our DFT code for the host's permittivities, gap in HSE06 and competing phases, with our own scripts for the search, the relaxations and the size correction", "known_error": "As it's run here, 23 levels of single acceptors were 0.20 eV from measured ones on average, or 48% of their mean depth, and mostly too deep. It gave no value for 1 more, which may be the harder ones. The tests of the method as it's run here weren't blind: the calculation, and our rules for which values count, were refined after results on those cases had been seen, though nothing was fitted to them. With earlier builds and no larger supercell, a blind test missed our pass mark on 15 acceptors, whose depths were 0.20 eV from measured ones on average (75% of the mean depth), and mostly too large. Formation energies were checked only for 8 interstitial 3d metals in Si, and were 0.43 eV (16%) from measured ones on average, and mostly too low.", "formation_energies": "They are VASP's, all raised by 0.01 eV, which is our DFT code's difference from it on single points at a charge of −1, each with its own elements. That is because VASP's PAW files here are lighter."}, "values": {"host_band_gap_in_HSE06_eV": 2.32, "stable_charges": [0, -1], "transition_levels": [{"charges": "0/-1", "rests_on": "a hydrogen-like model with r²SCAN's band mass", "above_valence_band_eV": 0.07, "below_conduction_band_eV": 2.25, "kind": "shallow acceptor"}], "formation_energy_with_fermi_level_at_valence_band_top_eV": {"+1": 1.71, "0": 1.02, "-1": 1.1}, "formation_energy_with_fermi_level_in_mid_gap_eV": -0.07, "growth_for_these_energies": {"favours_the_defect": "most", "chemical_potentials_from_elements_at_0_K_eV": {"P": -0.38, "Te": -0.89}, "in_equilibrium_with": ["solid Zn₃P₂ from the Materials Project", "solid ZnP₂ from the Materials Project"]}}, "bader_charges": {"method": "Bader's partition of r²SCAN+rVV10's density in our DFT code, on VASP's structures and spins, in units of e. They are usually much smaller than formal charges.", "by_the_cell's_charge": {"−1": {"guest": -0.89, "atom_that_it_replaces": -0.6, "nearest_neighbours": [{"element": "Zn", "count": 4, "mean_charge": 0.62, "in_the_perfect_crystal": 0.6}]}}}, "second_code": {"method": "Our DFT code repeated the stable states in r²SCAN+rVV10 as single points on VASP's structures and spins, with its own PAW files and its own energies of the elements. It then searched each for a lower electronic state, with the spin free and the atoms held. The structures, the band edges, any change in a larger supercell and any hydrogen-like estimate are taken from the first calculation, so those aren't checked.", "formation_energy_from_the_elements_in_mid_gap": {"VASP_eV": 0.44, "dft_eV": 0.45, "difference_as_percent": 1.8}, "search_by_charge": {"−1": "It found no state more than 0.05 eV lower."}}}, "HSE06": {"method": {"name": "HSE06 supercell at one k-point, with the atoms relaxed from where r²SCAN+rVV10 left them after a search in PBEsol, and corrected for its size, with r²SCAN+rVV10's changes of energy in a larger supercell of 128 atoms", "program": "Our DFT code, after the semilocal runs in VASP 6.6.1, with our own scripts for the search, the relaxations and the size correction", "known_error": "As it's run here, 22 levels of single acceptors were 0.12 eV from measured ones on average, or 29% of their mean depth. It gave no value for 2 more, which may be the harder ones. The tests of the method as it's run here weren't blind: the calculation, and our rules for which values count, were refined after results on those cases had been seen, though nothing was fitted to them."}, "values": {"host_band_gap_eV": 2.32, "stable_charges": [0, -1], "transition_levels": [{"charges": "0/-1", "rests_on": "a hydrogen-like model with r²SCAN's band mass", "above_valence_band_eV": 0.07, "below_conduction_band_eV": 2.25, "kind": "shallow acceptor"}]}}, "DD-RSH-CAM": {"method": {"name": "DD-RSH-CAM supercell at one k-point, with the atoms relaxed from where r²SCAN+rVV10 left them after a search in PBEsol, and corrected for its size, with r²SCAN+rVV10's changes of energy in a larger supercell of 128 atoms", "program": "Our DFT code, after the semilocal runs in VASP 6.6.1, with our own scripts for the search, the relaxations and the size correction", "known_error": "As it's run here, 20 levels of single acceptors were 0.53 eV from measured ones on average, or 122% of their mean depth, and mostly too deep. We count that as a miss. It gave no value for 4 more, which may be the harder ones. The tests of the method as it's run here weren't blind: the calculation, and our rules for which values count, were refined after results on those cases had been seen, though nothing was fitted to them."}, "values": {"host_band_gap_eV": 2.81, "stable_charges": [0, -1], "transition_levels": [{"charges": "0/-1", "rests_on": "a hydrogen-like model with r²SCAN's band mass", "above_valence_band_eV": 0.07, "below_conduction_band_eV": 2.73, "kind": "shallow acceptor"}]}}}, "agreement": "The functionals r²SCAN+rVV10, HSE06 and DD-RSH-CAM agree that this defect can turn negative (an acceptor level), and that it is stable at a charge of 0 and −1. A level counts here however deep it is, and needn't dope the crystal. The one level that can be compared is (0/−1): r²SCAN+rVV10, HSE06 and DD-RSH-CAM make it shallow by the same hydrogen-like model, and differ by 1% of the gap. These results aren't independent: the hybrids start from r²SCAN+rVV10's structures and spins, or from each other's, and try no other charge, and r²SCAN+rVV10 takes HSE06's band edges.", "formation_energy_from_the_elements_in_mid_gap": {"about": "The guest comes from its element at 0 K, and any atom that it replaces returns to its own, so no compound limits their chemical potentials. The Fermi level is in the middle of HSE06's gap, and each method has its own lowest charge there. The elements have r²SCAN's structures and magnetic orders in each method, but for weak moments and moves worth under 0.05 eV, and any change that r²SCAN found in a larger supercell is added in each. Unless it's noted otherwise, the r²SCAN and rev-vdW-DF2 values are VASP's, shifted by our DFT code's difference from it on single points in r²SCAN. The HSE06 value comes from the same code and supercells as its levels, with no dispersion forces. The rev-vdW-DF2 value comes from single points in VASP on r²SCAN's structures and spins, at each charge within 0.5 eV of the lowest in r²SCAN. HSE06's and rev-vdW-DF2's formation energies haven't been checked against measurements.", "r²SCAN+rVV10": {"program": "VASP, shifted towards our DFT code", "charge": -1, "energy_eV": 0.45}, "HSE06": {"program": "our DFT code", "charge": -1, "energy_eV": 0.48, "by_charge_with_fermi_level_at_valence_band_top_eV": {"−1": 1.65}}, "rev-vdW-DF2": {"program": "VASP, shifted towards our DFT code", "charge": -1, "energy_eV": 0.22}, "agreement": {"on_the_sign": "they agree", "spread_eV": 0.26, "spread_as_percent_of_the_mean_size": 68}}, "explaining_quantities": {"about": "These are for the first supercell, and the charges that came out stable, except those whose energy is only an estimate. Each functional relaxes from the last one's structure, and stops once it's predicted to gain under 8 meV more (16 in r²SCAN, after its first step), so distances may be a few hundredths of an Å off its own minimum, or still the last one's. One k-point can split bonds that should be equal, by as much as 6% for a soft centre in a narrow gap, and so a splitting of that size doesn't show a real distortion. A guest's move off its site may be false too. Orbitals are Kohn–Sham ones at the supercell's one k-point, which misses the band edges, and count from that functional's own valence-band top with no correction for the cell's charge, so they aren't transition levels. The nearest atoms needn't all be bonded.", "host_band_edges_on_r²SCAN+rVV10's_structure_with_the_mean_potentials_aligned": {"r²SCAN+rVV10": {"valence_band_top_eV": 0.0, "conduction_band_bottom_eV": 1.84}, "HSE06": {"valence_band_top_eV": -0.28, "conduction_band_bottom_eV": 2.05}}, "host_static_permittivity_in_r²SCAN_principal_values": [10.3, 10.3, 10.3], "r²SCAN+rVV10": {"moments_and_shares": "within VASP's atomic spheres", "nearest_atoms_of_the_replaced_atom_Å": {"Zn": [2.63, 2.63, 2.64, 2.64]}, "by_charge": {"-1": {"no_atom_moved_in_this_functional": true, "nearest_atoms_Å": {"Zn": [2.32, 2.32, 2.33, 2.33]}, "guest_off_its_site_Å": 0.01, "largest_move_of_a_host_atom_Å": 0.31, "the_cell's_moment_μB": 0, "highest_filled_orbital": {"eV": -0.01, "percent_on_the_guest": 4}, "lowest_empty_orbital": {"eV": 2.59, "percent_on_the_guest": 1}}}}, "HSE06": {"moments_and_shares": "Hirshfeld's and Voronoi's, in our DFT code", "nearest_atoms_of_the_replaced_atom_Å": {"Zn": [2.63, 2.63, 2.64, 2.64]}, "by_charge": {"-1": {"no_atom_moved_in_this_functional": true, "nearest_atoms_Å": {"Zn": [2.32, 2.32, 2.33, 2.33]}, "guest_off_its_site_Å": 0.01, "largest_move_of_a_host_atom_Å": 0.31, "the_cell's_moment_μB": 0, "highest_filled_orbital": {"eV": -0.05, "percent_on_the_guest": 4}, "lowest_empty_orbital": {"eV": 3.13, "percent_on_the_guest": 1}}}}, "DD-RSH-CAM": {"moments_and_shares": "Hirshfeld's and Voronoi's, in our DFT code", "nearest_atoms_of_the_replaced_atom_Å": {"Zn": [2.63, 2.63, 2.64, 2.64]}, "by_charge": {"-1": {"no_atom_moved_in_this_functional": true, "nearest_atoms_Å": {"Zn": [2.32, 2.32, 2.33, 2.33]}, "guest_off_its_site_Å": 0.01, "largest_move_of_a_host_atom_Å": 0.31, "the_cell's_moment_μB": 0, "highest_filled_orbital": {"eV": -0.03, "percent_on_the_guest": 5}, "lowest_empty_orbital": {"eV": 3.54, "percent_on_the_guest": 1}}}}}, "structure": {"host": {"relaxed_in": "r²SCAN+rVV10", "relaxed_by": "our DFT code", "cell": {"a": 6.081}, "sites": [["Zn", "4a", 0, 0, 0], ["Te", "4c", 0.25, 0.25, 0.25]], "starting_structure": "a measured one from the Crystallography Open Database"}, "defect_in_r²SCAN+rVV10": {"supercell_vectors_Å": [[9.122, 0.0, -9.122], [0.0, 9.122, -9.122], [9.122, 9.122, 0.0]], "the_16_nearest_atoms_from_the_guest_by_charge_Å": {"-1": [["Zn", -1.34, -1.34, -1.35], ["Zn", -1.35, 1.34, 1.34], ["Zn", 1.34, -1.34, 1.34], ["Zn", 1.34, 1.35, -1.34], ["Te", -0.03, 3.0, 3.0], ["Te", -3.01, 3.0, 0.02], ["Te", 3.01, 3.0, -0.03], ["Te", 3.01, -0.04, 3.0], ["Te", 0.03, 3.0, -3.01], ["Te", -3.0, -0.04, -3.01], ["Te", -3.01, 0.01, 3.01], ["Te", 0.02, -3.02, 3.01], ["Te", 3.01, 0.02, -3.01], ["Te", -3.01, -3.02, -0.02], ["Te", 3.01, -3.01, 0.01], ["Te", -0.02, -3.02, -3.01]]}}}, "notes": {"on all the methods": ["Charges from +1 to −1 were calculated, in a supercell of 54 atoms whose images lie 12.9 Å apart. There, at one mean-value k-point, away from Γ, VASP relaxed 15 defect structures with PBEsol, and then, with r²SCAN+rVV10, the best at each charge that the defect held. A relaxation stops, often at its first step in the second functional, once it is predicted to gain under 4 meV more in the first or 8 meV in the second (16 after its first step), and that gain is counted. One that runs out of steps may have up to 50 meV left. The size correction (after Kumagai and Oba) uses a static permittivity of 10.3. Of the structures in PBEsol, 4 began from random distortions, at a charge of −1. Where PBEsol left other forms near the best there, the lowest few were relaxed in r²SCAN+rVV10 too. Last, one in PBEsol began from the best structure of a nearby charge. That stage found no clearly lower state that is counted.", "At a charge of −1, it has 4 Zn at 2.33 Å, where Te had 4 Zn at 2.63 Å.", "Only the nearest neighbours are listed, so longer bonds may be left out.", "Every value leaves out spin–orbit coupling, which in r²SCAN+rVV10 narrows the host's gap by 0.27 eV (15%).", "The host was relaxed with its symmetry kept. On a coarser k-mesh that both codes took, VASP's gap with the supercell's PAW files differs from our DFT code's in HSE06 by −0.140 eV (−6.0%), and in DD-RSH-CAM by −0.109 eV (−3.9%). The conduction-band bottom is set by our DFT code's gap, so depths below it from VASP's cells would change by as much against VASP's own.", "DD-RSH-CAM's share of exact exchange comes from the electronic permittivity in r²SCAN, and wasn't made self-consistent. Fitted to the screening in the random-phase approximation on r²SCAN's bands, its inverse range is 1.19 Å⁻¹.", "The search can still miss a lower structure. In 91 settled defects of a random sample, twelve further random starting structures at each charge that they held lowered the least energy at some Fermi level by over 0.1 eV in 11, in r²SCAN's first supercell. The median of those falls was 0.4 eV (17% of the gap), and the largest 1.9 eV. Counting unstable charges too, 27 of 424 states fell by over 0.1 eV. This record's values include no such further random structures.", "To scale any error here, 0.1 eV is 4.3% of this crystal's gap in HSE06. The tests and other runs of ours that the methods' notes cite mostly used earlier builds of the programs."], "on r²SCAN+rVV10": ["Aligned by the mean electrostatic potential, HSE06's valence-band top lies 0.28 eV below r²SCAN+rVV10's, and its conduction-band bottom 0.21 eV above r²SCAN+rVV10's, whose gap is 1.84 eV with the supercell's settings. Unless it is said below, a deep level stays put while those edges move, so its depth changes by that edge's shift.", "With r²SCAN+rVV10, VASP also relaxed the states that are stable or nearly so in a larger supercell, of 128 atoms whose images lie 17.2 Å apart, and corrected them likewise. That changed their energies by −0.02 eV at −1. The results include those changes, while the structures are the first cell's. Any other charge takes the change of the nearest one that was repeated. Counting from the valence-band top, the first cell alone gave (0/−1) shallow, about 0.075 eV from the valence-band top by a hydrogen-like model.", "The level (0/−1) is shallow: no deeper state of its hole was found by a search that began in PBEsol, and a hydrogen-like model with a calculated band mass of 0.59 free-electron masses binds it by roughly 0.075 eV. No positive state was found to be stable in the gap (though the crossing (+1/−1) lies only 0.31 eV inside the valence band).", "At a charge of +1 it or the atoms near it can rearrange, but the best such structure that was found misses being stable by 0.69 eV where it comes nearest: it has 3 Zn at 2.36 Å and 1 Te at 2.62 Å, where Te had 4 Zn at 2.63 Å (of which 1 Zn is now 3.78 Å away), and lies 0.9 Å off the site, and one Te atom has moved 0.9 Å towards the defect's site.", "With the Fermi level less than 1.23 eV below the conduction-band bottom its energy is below zero, so it would form until it had pushed the Fermi level back.", "The chemical potentials rest on energies at 0 K in r²SCAN+rVV10, by our DFT code, of the elements, the host and any competing phases, each relaxed within its symmetry and searched for lower magnetic states in small cells. Those phases were picked from lists of known and predicted crystals by earlier calculations and learned potentials' estimates, so one may have been missed. Unmeasured cells that seem to be only the host with a little of the guest weren't counted."], "on HSE06": ["Our DFT code then relaxed the perfect cell and three of the defect's structures in HSE06, on the same lattice but without dispersion forces. The perfect cell's atoms hardly moved. The valence-band top is the perfect cell's highest level, moved by HSE06's step from its k-point to the true top, and the gap of 2.3 eV is HSE06's by our DFT code.", "At each structure's end our DFT code searched for a lower electronic state, with the net spin free. The atoms were held in that search, so it can miss a state that is lower only once they have moved. For the states that count it found none more than 0.03 eV lower.", "With r²SCAN+rVV10, VASP also relaxed the states that are stable or nearly so in a larger supercell, of 128 atoms whose images lie 17.2 Å apart, and corrected them likewise. That changed their energies by −0.02 eV at −1. HSE06 wasn't run in that cell, and its energies at those charges are given the same changes. Any other charge takes the change of the nearest one that was repeated.", "As the Fermi level rises through the gap, the defect's charge goes from 0 to −1. (0/−1) is shallow: no deeper state of its hole was found, and a hydrogen-like model with a calculated band mass of 0.59 free-electron masses binds it by roughly 0.075 eV. No positive state was found to be stable in the gap (though the crossing (+1/−1) lies only 0.24 eV inside the valence band).", "Counting from the valence-band top, the study from r²SCAN+rVV10's energies, in the same gap, has (0/−1) shallow, about 0.075 eV from the valence-band top by a hydrogen-like model.", "At a charge of +1 it can rearrange, but the best such structure that was found misses being stable by 0.56 eV where it comes nearest: it has 3 Zn at 2.37 Å and 1 Te at 2.56 Å, where Te had 4 Zn at 2.63 Å (of which 1 Zn is now 3.79 Å away), and lies 0.9 Å off the site, and one Te atom has moved 0.9 Å towards the defect's site.", "In HSE06 some of the charge is in a band at a charge of 0, so that state is left out.", "The defect's own relaxation in HSE06 gained 0.01 eV at +1 and 0.00 eV at −1.", "These further numbers aren't settled. A state at a charge of 0 isn't counted, since some of the charge is in a band. If it is counted, then by HSE06's own states, at +1, 0 and −1, (0/−1) lies 0.16 eV above the valence-band top. The energy of so spread a hole depends on the cell. At its one k-point, the perfect crystal's highest filled level lies 0.12 eV below the valence-band top, and the hole gains up to 0.09 eV by exchange with itself.", "A shallow level's depth isn't the hybrid's own, since the model takes the mass and permittivity that the study in r²SCAN used."], "on DD-RSH-CAM": ["Our DFT code then relaxed the perfect cell and three of the defect's structures in DD-RSH-CAM, on the same lattice but without dispersion forces. The perfect cell's atoms hardly moved. The valence-band top is the perfect cell's highest level, moved by DD-RSH-CAM's step from its k-point to the true top, and the gap of 2.8 eV is DD-RSH-CAM's by our DFT code. DD-RSH-CAM's share of exact exchange falls from 100% at short range to 13% at long range, which is the inverse of the crystal's electronic permittivity, and is half way between at 0.4 Å.", "At each structure's end our DFT code searched for a lower electronic state, with the net spin free. The atoms were held in that search, so it can miss a state that is lower only once they have moved. For the states that count it found none more than 0.03 eV lower.", "With r²SCAN+rVV10, VASP also relaxed the states that are stable or nearly so in a larger supercell, of 128 atoms whose images lie 17.2 Å apart, and corrected them likewise. That changed their energies by −0.02 eV at −1. DD-RSH-CAM wasn't run in that cell, and its energies at those charges are given the same changes. Any other charge takes the change of the nearest one that was repeated.", "As the Fermi level rises through the gap, the defect's charge goes from 0 to −1. (0/−1) is shallow: no deeper state of its hole was found, and a hydrogen-like model with a calculated band mass of 0.59 free-electron masses binds it by roughly 0.075 eV. No positive state was found to be stable in the gap (though the crossing (+1/−1) lies only 0.08 eV inside the valence band).", "Counting from the valence-band top, the study from r²SCAN+rVV10's energies, in HSE06's gap of 2.3 eV, has (0/−1) shallow, about 0.075 eV from the valence-band top by a hydrogen-like model.", "At a charge of +1 it can rearrange, but the best such structure that was found misses being stable by 0.23 eV where it comes nearest: it has 3 Zn at 2.38 Å and 1 Te at 2.55 Å, where Te had 4 Zn at 2.63 Å (of which 1 Zn is now 3.71 Å away), and lies 0.9 Å off the site, and one Te atom has moved 0.9 Å towards the defect's site.", "In DD-RSH-CAM some of the charge is in a band at a charge of 0, so that state is left out.", "The defect's own relaxation in DD-RSH-CAM gained 0.04 eV at +1 and 0.00 eV at −1.", "These further numbers aren't settled. A state at a charge of 0 isn't counted, since some of the charge is in a band. If it is counted, then by DD-RSH-CAM's own states, at +1, 0 and −1, (0/−1) lies 0.30 eV above the valence-band top. The energy of so spread a hole depends on the cell. At its one k-point, the perfect crystal's highest filled level lies 0.11 eV below the valence-band top, and the hole gains up to 0.20 eV by exchange with itself.", "A shallow level's depth isn't the hybrid's own, since the model takes the mass and permittivity that the study in r²SCAN used."]}, "run_times": ["HSE06 single point, with a search for lower states, in our DFT code (54 atoms): 269 s on 8 vCPUs (AMD EPYC).", "HSE06 relaxation, with a search for lower states, in our DFT code (54 atoms): 138 s on 8 vCPUs (AMD EPYC).", "HSE06 band edges of the host in our DFT code (2 atoms): 6 s on 16 vCPUs (AMD EPYC).", "HSE06 relaxation, with a search for lower states, in our DFT code, 3 runs (54 atoms): 11 to 35 s each on one H200.", "DD-RSH-CAM single point, with a search for lower states, in our DFT code (54 atoms): 371 s on 8 vCPUs (AMD EPYC).", "DD-RSH-CAM relaxation, with a search for lower states, in our DFT code (54 atoms): 108 s on 8 vCPUs (AMD EPYC).", "DD-RSH-CAM band edges of the host in our DFT code (2 atoms): 7 s on 16 vCPUs (AMD EPYC).", "DD-RSH-CAM relaxation, with a search for lower states, in our DFT code, 3 runs (54 atoms): 17 to 18 s each on one H200.", "HSE06 single point of a reference in our DFT code, 2 runs (3 to 4 atoms): 9 to 22 s each on 8 vCPUs (AMD EPYC).", "r²SCAN+rVV10 single point, with a search for lower states, in our DFT code, 2 runs (54 atoms): 44 to 56 s each on 8 vCPUs (AMD EPYC).", "r²SCAN+rVV10 single point of a reference in our DFT code, 2 runs (3 to 4 atoms): 5 to 9 s each on 8 vCPUs (AMD EPYC, Intel Xeon)."]}